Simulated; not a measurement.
{"formula": "Ru2ZnSi", "space_group": "Fm-3m", "property": "relaxed structure and formation energy", "method": {"name": "r²SCAN", "program": "dft", "known_error": "On alloys and other crystals with few anions or none in our tests, it missed measured formation enthalpies by 0.05 eV per atom and volumes by 1.5% on average. Its competing phases and elements may have used any of our builds. Put on one zero, their energies agreed within 0.13 meV per atom in nine of ten, but about one magnetic run in fifty ended in another state."}, "notes": ["A learned potential took the relaxation's first steps, and DFT finished it. No distortion of lower symmetry was looked for, except any that an order of spins or orbitals brings, so the crystal may be unstable against one.", "The hull is built from a list of measured and predicted phases of these elements, in the same method. Most of those were relaxed by a learned potential and then loosely by DFT, which in a few left the potential's cell as it was.", "In our tests the cohesive energies of 22 transition metals missed by 0.4 eV per atom on average, and a compound carries its elements' errors in proportion.", "The states at the Fermi level are averaged over about 0.1 eV.", "The formation energy is relative to hcp Ru, hcp Zn and diamond Si.", "Our list of phases has no other structure of this formula, so none was compared."], "structure": {"cell": {"a": 5.882}, "sites": [["Ru", "8c", 0.25, 0.25, 0.25], ["Zn", "4a", 0, 0, 0], ["Si", "4b", 0.5, 0.5, 0.5]], "relaxed_in": "r²SCAN", "before_relaxation": {"source": "a calculated one from the Alexandria database", "space_group": "Fm-3m", "cell": {"a": 5.941}, "sites": [["Ru", "8c", 0.25, 0.25, 0.25], ["Zn", "4a", 0, 0, 0], ["Si", "4b", 0.5, 0.5, 0.5]]}}, "values": {"formation_energy_eV_per_atom": -0.366, "energy_above_hull_meV_per_atom": 39, "cohesive_energy_eV_per_atom": 5.05, "band_gap_eV": 0.0, "states_at_fermi_level_per_eV_per_atom": 0.82, "unenhanced_sommerfeld_coefficient_mJ_per_K2_per_mol_of_atoms": 1.92, "density_g_per_cm3": 9.65, "volume_Å3_per_atom": 12.72, "magnetic_order": "none", "dimensions_of_bonding": 3, "is_polar": false, "nearest_neighbours_Å": {"Ru–Si": 2.55, "Ru–Zn": 2.55}, "neighbours": {"Ru": "4 Si at 2.55 Å, 4 Zn at 2.55 Å and 6 Ru at 2.94 Å", "Zn": "8 Ru at 2.55 Å and 6 Si at 2.94 Å", "Si": "8 Ru at 2.55 Å and 6 Zn at 2.94 Å"}, "lowest_mixture_of_other_formulas": [{"formula": "Ru6ZnSi5", "space_group": "Immm", "share_of_atoms": 0.6, "formation_energy_eV_per_atom": -0.598, "structure_is_by_analogy": true}, {"formula": "RuZn3", "space_group": "I4/mmm", "share_of_atoms": 0.267, "formation_energy_eV_per_atom": -0.175, "structure_is_from": "the Materials Project"}, {"formula": "Ru", "share_of_atoms": 0.133}], "energy_above_that_mixture_meV_per_atom": 39}, "notes_on_the_results": {"notes": ["The relaxed crystal is itself among the listed phases, one built by analogy with a form of Ru₂BeSi.", "No lower state came from starting with parallel or opposed spins. The first, coarse run had moments, which died in the relaxation."]}, "run_times": {"relaxation_and_ground_state": ["The learned potential PET-MAD, first guess at the structure, which DFT may not use (4 atoms): 17 s on 4 vCPUs (AMD EPYC).", "r²SCAN single point, 11 runs: from 4 s (4 atoms, 9×9×9 k-mesh, light settings) to 10 s (8 atoms, 432 k-points, spin-polarised, light settings) on 4 vCPUs, summing to 69 s.", "r²SCAN relaxation, 3 runs (4 atoms, 4 steps): from 7 s (9×9×9 k-mesh, spin-polarised) to 10 s (16×16×16 k-mesh) on 4 vCPUs (AMD EPYC), summing to 24 s.", "r²SCAN single point with band energies (4 atoms, 1,024 k-points, bands at 145 k-points): 6 s on 4 vCPUs (AMD EPYC).", "Together these used 7.7 vCPU-minutes."]}}